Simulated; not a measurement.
{"formula": "Fr2VBr6", "space_group": "I4/mmm", "property": "Bader charges", "method": {"name": "r²SCAN+U+rVV10 (U = 1 eV on V), with Bader's analysis of the density", "program": "our DFT code", "known_error": "In our tests on over 100 crystals, our DFT code's and VASP's mean charges of an element differed by 0.01 e in the median, and by about 0.3 e at most, in perchlorates, where our DFT code's match a calculation with all the electrons."}, "notes": ["A Bader charge is not an oxidation state: in a salt it's usually smaller, and in an alloy it also counts how the atoms share the space.", "Our own script averages the atoms' charges, and gives any maximum of the density on a bond between two like atoms of a non-metal or metalloid to those atoms.", "The values leave out spin–orbit coupling.", "The remaining notes are on the crystal's structure and ground state.", "Nearly all the compounds of Fr from which the hull is built are copies of like elements' compounds, so a missing competing phase is likelier than usual.", "In our tests on five chlorides and bromides, the gap in r²SCAN with a U was up to 1.5 eV too narrow.", "r²SCAN+U+rVV10 can choose the wrong magnetic order, or give one to a crystal that really has none.", "A U can give moments to a compound with one d electron that really has none, as it does the metal SrVO₃, and VO₂, whose ions really pair.", "With a U, an order of the d orbitals can distort a crystal far more than it really does."], "caution": "The crystal's structure or ground state is in some doubt; see the notes after the results.", "structure": {"cell": {"a": 7.529, "c": 10.839}, "sites": [["Fr", "4d", 0, 0.5, 0.25], ["V", "2a", 0, 0, 0], ["Br", "4e", 0, 0, 0.2317], ["Br", "8h", 0.2335, 0.2335, 0]], "relaxed_in": "r²SCAN+U+rVV10 (U = 1 eV on V)", "starting_structure": "a guess, made by putting other elements into another crystal's structure, with its cell estimated from like compounds, by learned potentials and a fit to DFT's volumes"}, "values": {"mean_charges_e": {"Fr": 0.86, "V": 1.76, "Br": -0.58}, "mean_basin_volumes_Å3": {"Fr": 39.8, "V": 9.4, "Br": 36.1}}, "ground_state": {"method": "r²SCAN+U+rVV10", "program": "our DFT code", "energy_above_hull_meV_per_atom": 5, "magnetic_order": "ferromagnetic", "kind_of_order_is_decided_in_this_method": false}, "notes_on_the_results": {"notes": ["The remaining notes are on the crystal's structure and ground state.", "The crystal's relaxation began in space group Fm-3m with 9 atoms in the primitive cell, and didn't keep that symmetry.", "The magnetic order is undecided, since the lowest states are too close to rank with confidence. The spins lie 7.5 Å or more apart and hardly couple, so they would be paramagnetic at all but the lowest temperatures.", "The gap depends on the order: in r²SCAN+U+rVV10 and on the same k-points, another state, with opposed spins and no net moment, has a gap that is 0.15 eV wider."]}, "run_times": {"this_property": ["Our DFT code, r²SCAN+U+rVV10 single point with Bader charges (9 atoms, 128 k-points, spin-polarised): 32 s on 16 vCPUs (Intel Xeon)."]}}